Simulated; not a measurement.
{"formula": "Li3MnAsO6", "space_group": "C2", "property": "refractive index and optical absorption", "method": {"name": "r²SCAN+U by independent particles, moved to HSE06's gap, without excitons, local fields, phonons or spin–orbit coupling", "program": "dft", "known_error": "We have no test on magnets, and in our tests on 54 other crystals with direct gaps over 1.2 eV, it missed the refractive index measured below the gap by 3% on average."}, "notes": ["In a magnet one shift for all transitions is crude, and those within an ion's own shell, which colour many such crystals, are missing.", "The onsets share the error of HSE06's gap. In our tests on 44 magnetic insulators of 3d metals, HSE06 missed the measured gap, mostly an edge of absorption, by 0.7 eV on average, and was usually too wide.", "The remaining notes are on the crystal's structure and ground state.", "In our tests on oxides, the gap in r²SCAN with a U missed measured ones by 0.5 eV on average, and was about as often too wide as too narrow.", "r²SCAN+U can choose the wrong magnetic order, or give one to a crystal that really has none."], "values": {"refractive_index_at_long_wavelengths": 2.01, "electronic_permittivity": 4.04, "refractive_index_at_589_nm": 2.07, "refractive_index_at_589_nm_by_polarisation": {"perpendicular to the ab plane": 1.94, "along b": 2.13, "along a": 2.14}, "birefringence_at_long_wavelengths": 0.175, "birefringence_at_589_nm": 0.203, "abbe_number": 22, "onset_of_direct_absorption_at_1_per_μm_eV": 4.45, "onset_above_band_gap_eV": 0.07, "onset_of_direct_absorption_at_10_per_μm_eV": 4.5, "direct_absorption_at_589_nm_per_μm": 0, "efficiency_of_an_ideal_solar_cell_0.5_μm_thick_by_direct_absorption_percent": 0.0}, "structure": {"cell": {"a": 4.841, "b": 8.598, "c": 5.022, "beta": 106.92}, "sites": [["Li", "2a", 0, 0, 0], ["Li", "2a", 0, 0.3207, 0], ["Li", "2b", 0, 0.1608, 0.5], ["Mn", "2b", 0, 0.8246, 0.5], ["As", "2b", 0, 0.4966, 0.5], ["O", "4c", 0.2122, 0.6543, 0.7074], ["O", "4c", 0.2369, 0.3492, 0.7164], ["O", "4c", 0.2497, 0.4759, 0.2842]], "relaxed_in": "r²SCAN+U (U = 1.7 eV on Mn)", "starting_structure": "a calculated one from the Open Quantum Materials Database"}, "ground_state": {"method": "r²SCAN+U", "program": "dft", "energy_above_hull_meV_per_atom": 60, "magnetic_order": "antiferromagnetic"}, "notes_on_the_results": {"notes": ["Every transition is moved up by 1.23 eV, which makes the least direct gap 4.45 eV, as in HSE06. The band gap in HSE06 is 4.38 eV, and without phonons nothing is absorbed between the two.", "The transition across r²SCAN+U's least direct gap is weak: its Kane energy 2|p|²/m is 0.18 eV, as a mean over polarisations. The first transition at that point whose mean Kane energy is 1 eV or more lies 2.64 eV higher. But absorption is strong just above that gap, so the transition across the least direct gap doesn't describe the edge.", "The polarisations' onsets lie close together: their spread, from where one reaches 1 per μm to where all do, is 0.04 eV.", "Up to 11 eV, the mean ε₂, smoothed by 0.1 eV, has peaks of 4.4 at 5.2 eV and 4.9 at 6.7 eV."]}, "run_times": {"this_property": ["HSE06 single point with band energies (22 atoms, 36 k-points, bands at 5 k-points, spin-polarised): 95 s on 16 vCPUs (Intel Xeon).", "r²SCAN+U single point with independent-particle optics (22 atoms, 256 k-points, 136 bands, k·p interpolation between the k-points, spin-polarised): 4.1 min on 16 vCPUs (Intel Xeon).", "r²SCAN+U single point with independent-particle optics (22 atoms, 256 k-points, 1 k-point for the optics, 41 empty bands, spin-polarised): 1.8 min on 16 vCPUs (Intel Xeon).", "Together these used 2.0 vCPU-hours."]}}